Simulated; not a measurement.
{"formula": "TaFeRhZn", "space_group": "F-43m", "property": "relaxed structure and formation energy", "method": {"name": "r²SCAN", "program": "dft", "known_error": "On magnetic metals in our tests, it missed measured formation enthalpies by 0.08 eV per atom and volumes by 2% on average. Its competing phases and elements may have used any of our builds. Put on one zero, their energies agreed within 0.13 meV per atom in nine of ten, but about one magnetic run in fifty ended in another state."}, "notes": ["A learned potential took the relaxation's first steps, and DFT finished it. No distortion of lower symmetry was looked for, except any that an order of spins or orbitals brings, so the crystal may be unstable against one.", "The values with spin–orbit coupling rest on a further run, with no atom moved and the spins started along c. All the others leave it out.", "The hull is built from a list of measured and predicted phases of these elements, in the same method. Most of those were relaxed by a learned potential and then loosely by DFT, which in a few left the potential's cell as it was.", "In our tests the cohesive energies of 22 transition metals missed by 0.4 eV per atom on average, and a compound carries its elements' errors in proportion.", "The states at the Fermi level are averaged over about 0.1 eV.", "Our list of phases has no other structure of this formula, so none was compared.", "r²SCAN puts the magnetic metals Cr, Fe and Co too low in energy beside many of their compounds, so one that has been made can seem unstable, most of all where that element is among its competing phases. In our tests, the formation energies of CoSb, Co₂P, Zr₂Co, HfCo₂, FeGe, FeSi and Cr₃Si lay about 0.1 to 0.2 eV per atom above measured ones, but those of Pt's alloys with Cr or Fe (CrPt₃, FePt, FePt₃ and Fe₃Pt) lay about as far below.", "r²SCAN can give a metal moments that are too large, or that the real one lacks, and can choose the wrong order."], "caution": "Some of these results are doubtful; see the notes after them.", "structure": {"cell": {"a": 6.065}, "sites": [["Ta", "4a", 0, 0, 0], ["Fe", "4c", 0.25, 0.25, 0.25], ["Rh", "4d", 0.75, 0.75, 0.75], ["Zn", "4b", 0.5, 0.5, 0.5]], "relaxed_in": "r²SCAN", "before_relaxation": {"source": "a calculated one from the Open Quantum Materials Database", "space_group": "F-43m", "cell": {"a": 6.061}, "sites": [["Ta", "4a", 0, 0, 0], ["Fe", "4c", 0.25, 0.25, 0.25], ["Rh", "4d", 0.75, 0.75, 0.75], ["Zn", "4b", 0.5, 0.5, 0.5]]}}, "values": {"formation_energy_eV_per_atom": -0.277, "energy_above_hull_meV_per_atom": 98, "cohesive_energy_eV_per_atom": 5.16, "band_gap_eV": 0.0, "states_at_fermi_level_per_eV_per_atom": 0.61, "unenhanced_sommerfeld_coefficient_mJ_per_K2_per_mol_of_atoms": 1.45, "density_g_per_cm3": 12.06, "volume_Å3_per_atom": 13.94, "magnetic_order": "antiferromagnetic", "kind_of_order_is_decided_in_this_method": true, "net_moment_μB_per_formula_unit": 0.0, "formation_energy_with_spin_orbit_eV_per_atom": -0.281, "band_gap_with_spin_orbit_eV": 0.0, "states_at_fermi_level_with_spin_orbit_per_eV_per_atom": 0.59, "dimensions_of_bonding": 3, "is_polar": false, "nearest_neighbours_Å": {"Fe–Zn": 2.63, "Ta–Fe": 2.63, "Ta–Rh": 2.63}, "neighbours": {"Ta": "4 Fe at 2.63 Å, 4 Rh at 2.63 Å and 6 Zn at 3.03 Å", "Fe": "4 Ta at 2.63 Å, 4 Zn at 2.63 Å and 6 Rh at 3.03 Å", "Rh": "4 Ta at 2.63 Å, 4 Zn at 2.63 Å and 6 Fe at 3.03 Å", "Zn": "4 Fe at 2.63 Å, 4 Rh at 2.63 Å and 6 Ta at 3.03 Å"}, "lowest_mixture_of_other_formulas": [{"formula": "TaRh2Zn", "space_group": "I4/mmm", "share_of_atoms": 0.429, "formation_energy_eV_per_atom": -0.652, "structure_is_from": "OQMD"}, {"formula": "TaFe2", "space_group": "P6_3/mmc", "share_of_atoms": 0.375, "formation_energy_eV_per_atom": -0.083, "structure_is_from": "the Materials Project"}, {"formula": "RhZn3", "space_group": "I4/mmm", "share_of_atoms": 0.143, "formation_energy_eV_per_atom": -0.386, "structure_is_from": "Alexandria"}, {"formula": "TaZn2", "space_group": "P6_3/mmc", "share_of_atoms": 0.054, "formation_energy_eV_per_atom": -0.16, "structure_is_from": "the Materials Project"}], "energy_above_that_mixture_meV_per_atom": 98}, "notes_on_the_results": {"notes": ["The formation energy is relative to bcc Ta, ferromagnetic bcc Fe, fcc Rh and hcp Zn.", "In its magnetic order, a distortion strains the crystal by up to 1.1%, which is averaged out in the structure that is given."]}, "run_times": {"relaxation_and_ground_state": ["The learned potential PET-OMat, first guess at the structure, which DFT may not use (4 atoms): 10 s on 4 vCPUs (AMD EPYC).", "r²SCAN single point, 9 runs: from 6 s (4 atoms, 9×9×9 k-mesh, light settings) to 43 s (8 atoms, 768 k-points, spin-polarised) on 4 vCPUs (AMD EPYC), summing to 2.3 min.", "r²SCAN relaxation, 6 runs (4 atoms): from 7 s (9×9×9 k-mesh, spin-polarised, 4 steps) to 22 s (9×9×9 k-mesh, spin-polarised, 7 steps) on 4 vCPUs (AMD EPYC), summing to 1.7 min.", "r²SCAN relaxation, 5 runs (spin-polarised): from 12 s (4 atoms, 16×16×16 k-mesh, 3 steps) to 30 s (8 atoms, 768 k-points, 5 steps) on 16 vCPUs (AMD EPYC), summing to 89 s.", "r²SCAN single point, 2 runs (4 atoms, spin-polarised, light settings): 14 s (9×9×9 k-mesh) and 19 s (1,024 k-points) on 4 vCPUs (AMD EPYC).", "r²SCAN single point with band energies (8 atoms, 768 k-points, bands at 193 k-points, spin-polarised): 28 s on 16 vCPUs (AMD EPYC).", "r²SCAN single point with density of states (8 atoms, 245 k-points, 1,960-point k-mesh for the density of states, spin-polarised): 19 s on 16 vCPUs (AMD EPYC).", "r²SCAN+SOC single point with density of states (8 atoms, 245 k-points, 1,960-point k-mesh for the density of states): 35 s on 16 vCPUs (AMD EPYC).", "Together these used 65 vCPU-minutes."]}}